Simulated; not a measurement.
{"formula": "Gd7LuO12", "space_group": "I2_12_12_1", "property": "dielectric response", "method": {"name": "r²SCAN finite displacements for the vibrations and the Born charges, by forces and Berry phases, and HSE06 perturbation theory for the electronic permittivity, at 0 K, in its magnetic order", "program": "dft", "known_error": "In our tests of this method on magnetic insulators in which HSE06 gave a value, most of them with a U, the electronic permittivity was typically 5% from the measured one (12 crystals, whose mean errors reached 10%), and the static one typically 7% (15, many measured at room temperature, whose mean errors reached 21%)."}, "notes": ["The indices and the reflectance, at normal incidence, hold well below the gap and above the vibrations, and the polarisability is by Clausius and Mossotti's relation. A single permittivity is a mean over directions, and the single index and the reflectance follow from the mean electronic permittivity. The principal indices are listed lowest first, and the birefringence is their spread.", "Tensors have x along a and y in the plane of a and b, and a Born tensor is that of the atom at its site's listed position, with a row for each direction of the field. An element's sites are numbered in the structure's order.", "The listed frequencies are harmonic, at Γ and transverse, with each degenerate set given once. Stability away from Γ wasn't calculated.", "The static permittivity is for a cell that keeps its shape, so it leaves out any part from a piezoelectric strain.", "The remaining notes are on the crystal's structure and ground state.", "The gap in r²SCAN is typically 20 to 30% too narrow, by our tests.", "r²SCAN can choose the wrong magnetic order, or give one to a crystal that really has none."], "caution": "Some of these results are doubtful; see the notes after them.", "structure": {"cell": {"a": 10.739, "b": 10.742, "c": 10.755}, "sites": [["Gd", "4a", 0.0312, 0, 0.25], ["Gd", "4b", 0.25, 0.4706, 0], ["Gd", "4b", 0.25, 0.9683, 0], ["Gd", "4c", 0, 0.25, 0.0297], ["Gd", "4c", 0, 0.25, 0.5332], ["Gd", "8d", 0.2471, 0.2494, 0.7518], ["Lu", "4a", 0.5324, 0, 0.25], ["O", "8d", 0.1049, 0.3543, 0.877], ["O", "8d", 0.1107, 0.1518, 0.3794], ["O", "8d", 0.1169, 0.1055, 0.6537], ["O", "8d", 0.1215, 0.3906, 0.1502], ["O", "8d", 0.1498, 0.38, 0.6121], ["O", "8d", 0.1508, 0.1209, 0.1084]], "relaxed_in": "r²SCAN", "starting_structure": "a guess, made by putting other elements into another crystal's structure, and relaxing or resizing it with learned potentials"}, "values": {"static_permittivity": 14.2, "electronic_permittivity": 3.73, "ionic_permittivity": 10.5, "refractive_index": 1.93, "principal_refractive_indices": [1.931, 1.931, 1.932], "birefringence": 0.001, "reflectance_below_the_gap": 0.101, "electronic_polarisability_Å3_per_formula_unit": 35.3, "static_permittivity_tensor": [[14.1, 0, 0], [0, 14.2, 0], [0, 0, 14.2]], "electronic_permittivity_tensor": [[3.73, 0, 0], [0, 3.73, 0], [0, 0, 3.73]], "born_charges_e": [{"site": "Gd1", "mean": 3.78, "tensor": [[3.63, 0, 0], [0, 4.01, -0.44], [0, -0.38, 3.69]]}, {"site": "Gd2", "mean": 3.77, "tensor": [[3.67, 0, 0.37], [0, 3.6, 0], [0.41, 0, 4.05]]}, {"site": "Gd3", "mean": 3.77, "tensor": [[3.68, 0, -0.41], [0, 3.61, 0], [-0.45, 0, 4.02]]}, {"site": "Gd4", "mean": 3.77, "tensor": [[3.97, 0.41, 0], [0.33, 3.72, 0], [0, 0, 3.61]]}, {"site": "Gd5", "mean": 3.76, "tensor": [[4.04, -0.4, 0], [-0.36, 3.66, 0], [0, 0, 3.59]]}, {"site": "Gd6", "mean": 3.93, "tensor": [[3.93, -0.5, 0.53], [-0.54, 3.94, 0.45], [0.49, 0.5, 3.92]]}, {"site": "Lu", "mean": 3.57, "tensor": [[3.38, 0, 0], [0, 3.85, 0.39], [0, 0.34, 3.49]]}, {"site": "O1", "mean": -2.51, "tensor": [[-2.33, -0.06, 0.28], [-0.01, -2.43, 0.26], [0.18, 0.22, -2.77]]}, {"site": "O2", "mean": -2.53, "tensor": [[-2.38, 0.06, 0.27], [0, -2.42, -0.24], [0.17, -0.21, -2.8]]}, {"site": "O3", "mean": -2.49, "tensor": [[-2.73, -0.15, 0.18], [-0.26, -2.34, 0.07], [0.24, 0.03, -2.39]]}, {"site": "O4", "mean": -2.54, "tensor": [[-2.8, 0.19, 0.23], [0.28, -2.38, -0.05], [0.27, 0.01, -2.44]]}, {"site": "O5", "mean": -2.52, "tensor": [[-2.43, -0.26, -0.02], [-0.24, -2.78, 0.24], [0.01, 0.34, -2.36]]}, {"site": "O6", "mean": -2.55, "tensor": [[-2.45, 0.27, 0], [0.22, -2.81, -0.18], [0.05, -0.28, -2.38]]}], "infrared_active_frequencies_cm-1": [84, 85, 86, 94, 94, 96, 98, 98, 99, 111, 113, 113, 121, 122, 122, 129, 129, 129, 133, 133, 136, 142, 142, 144, 169, 172, 175, 177, 177, 178, 178, 180, 183, 217, 217, 218, 256, 258, 263, 282, 289, 291, 292, 292, 293, 295, 301, 303, 303, 305, 308, 325, 325, 327, 329, 331, 332, 336, 338, 342, 357, 362, 364, 371, 372, 375, 383, 385, 389, 410, 411, 413, 424, 427, 433, 441, 441, 442, 454, 456, 458, 509, 515, 516, 537, 539, 540, 570, 572, 576], "permittivity_that_each_adds": [0.02, 0.03, 0.01, 0.0, 0.0, 0.0, 0.0, 0.01, 0.0, 0.0, 0.01, 0.0, 0.0, 0.01, 0.02, 0.03, 0.04, 0.05, 0.0, 0.0, 0.0, 0.0, 0.01, 0.0, 0.0, 0.0, 0.0, 0.05, 0.01, 0.0, 0.01, 0.0, 0.01, 0.0, 0.02, 0.0, 1.76, 1.88, 1.87, 0.07, 0.05, 0.33, 0.0, 0.09, 0.06, 0.14, 0.07, 0.09, 0.02, 0.34, 0.31, 0.04, 0.17, 0.0, 0.01, 0.04, 0.08, 0.74, 0.8, 0.88, 0.0, 0.0, 0.0, 0.0, 0.01, 0.0, 0.04, 0.02, 0.03, 0.0, 0.0, 0.0, 0.02, 0.01, 0.02, 0.0, 0.0, 0.01, 0.0, 0.0, 0.0, 0.0, 0.0, 0.0, 0.03, 0.03, 0.04, 0.0, 0.0, 0.0], "other_optical_frequencies_cm-1": [79, 93, 95, 115, 143, 146, 169, 177, 181, 284, 303, 313, 328, 331, 345, 360, 362, 367, 376, 397, 421, 488, 548, 553, 559, 566, 569], "highest_polar_longitudinal_frequency_cm-1": 600}, "ground_state": {"method": "r²SCAN", "program": "dft", "energy_above_hull_meV_per_atom": 4, "magnetic_order": "ferrimagnetic"}, "notes_on_the_results": {"notes": ["Perturbation theory here doesn't take r²SCAN with spin, so the electronic permittivity is HSE06's, on the same structure. The field's k-mesh was a little too coarse. So HSE06's response is corrected by half of the change that PBEsol shows from that mesh to a converged one, since HSE06's electronic permittivity changed by about that share in our tests. Uncorrected, the mean electronic permittivity is 3.68.", "Of the 10.5 that the ions add to the mean permittivity, 1.88 comes from the vibration at 258 cm⁻¹ (kinetic energy 89% O), 1.87 from that at 263 cm⁻¹ (87% O and 12% Gd) and 1.76 from that at 256 cm⁻¹ (89% O). The polar vibrations' mean frequency, weighted by what each adds and taken over inverse squares, is 274 cm⁻¹. That leaves out those under 122 cm⁻¹, which together add only 0.09.", "The lowest optical vibration's kinetic energy is 92% Gd, and the highest one's 98% O.", "For comparison, the crystal was relaxed again and calculated wholly in PBEsol. Its volume there is 2.2% smaller. Its gap on the k-mesh is then 3.10 eV. That gives a mean electronic permittivity of 4.49 and a static one of 15.3, with the lowest vibration at 77 cm⁻¹. That relaxation, and any run in PBEsol with phonons or Berry phases, count in this record's times, but not in its values."]}, "run_times": {"this_property": ["r²SCAN finite-difference Γ-point phonons with their ground state (40 atoms, 3×3×3 k-mesh, spin-polarised): 75 min on 16 vCPUs (AMD EPYC).", "r²SCAN single point with Berry-phase polarisation, 61 runs (40 atoms, 3×3×3 k-mesh, spin-polarised): 6.4 to 12 min each on 16 vCPUs (AMD EPYC), summing to 8.8 h.", "HSE06 single point (40 atoms, 4 k-points, spin-polarised): 78 s on 16 vCPUs (AMD EPYC).", "HSE06 DFPT permittivity and Born charges with their ground state (40 atoms, 4 k-points, spin-polarised): 37 min on 32 vCPUs (AMD EPYC).", "PBEsol single point, 3 runs (40 atoms, spin-polarised): from 29 s (3×3×3 k-mesh) to 64 s (72 k-points) on 16 vCPUs (AMD EPYC), summing to 2.5 min.", "PBEsol single point with band energies, 4 runs (40 atoms, 72 k-points, spin-polarised): from 70 s (bands at 8 k-points) to 2.1 min (bands at 38 k-points) on 16 vCPUs (AMD EPYC), summing to 6.5 min.", "PBEsol DFPT permittivity and Born charges with their ground state, 2 runs (40 atoms, spin-polarised): 5.7 min (4 k-points) and 34 min (3×3×3 k-mesh) on 16 vCPUs (AMD EPYC).", "PBEsol relaxation (40 atoms, 3×3×3 k-mesh, spin-polarised, 6 steps): 51 s on 16 vCPUs (AMD EPYC).", "PBEsol DFPT Γ-point phonons, permittivity and Born charges with their ground state (40 atoms, 3×3×3 k-mesh, spin-polarised): 4.7 h on 16 vCPUs (AMD EPYC).", "Together these used 269 vCPU-hours."]}}